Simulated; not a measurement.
{"formula": "LiCuPuSe3", "space_group": "Cmcm", "property": "band gap", "method": {"name": "HSE06, without phonons or spin–orbit coupling", "program": "dft", "known_error": "We have no test on such magnets, and in our tests on four magnetic dioxides of actinides HSE06 missed the measured gap by 0.3 eV on average."}, "notes": ["Whether the gap is direct is judged in the zone of the magnetic cell, which is twice as large as the crystal's primitive cell and folds its bands.", "Spin–orbit coupling, which is left out, splits a partly filled f shell, and may change this gap markedly.", "The remaining notes are on the crystal's structure and ground state.", "A partly filled 5f shell has several states in r²SCAN, and a calculation can end in one that is up to 0.1 eV per atom above the lowest, with another gap and another ranking of the magnetic orders.", "r²SCAN puts the filled 5f levels of plutonium too high and the empty ones too low, so the real gap may be much wider than r²SCAN's.", "r²SCAN can choose the wrong magnetic order, or give one to a crystal that really has none."], "caution": "The crystal's structure or ground state is in some doubt; see the notes after the results.", "structure": {"cell": {"a": 4.007, "b": 12.897, "c": 10.666}, "sites": [["Li", "4c", 0, 0.2243, 0.25], ["Cu", "4c", 0, 0.5221, 0.25], ["Pu", "4a", 0, 0, 0], ["Se", "4c", 0, 0.912, 0.25], ["Se", "8f", 0, 0.3597, 0.5765]], "relaxed_in": "r²SCAN", "starting_structure": "a calculated one from the Open Quantum Materials Database"}, "values": {"band_gap_eV": 0.66, "gap_type": "indirect", "least_direct_gap_eV": 0.82, "band_gap_with_spin_orbit_eV": null}, "ground_state": {"method": "r²SCAN", "program": "dft", "energy_above_hull_meV_per_atom": 22, "band_gap_eV": 0.19, "band_gap_with_spin_orbit_eV": 0.15, "magnetic_order": "antiferromagnetic"}, "notes_on_the_results": {"notes": ["HSE06 with spin–orbit coupling isn't set up here for magnets. The change that the coupling makes in r²SCAN would leave a gap of 0.62 eV, but what it does to this partly filled shell there needn't hold in HSE06.", "The remaining notes are on the crystal's structure and ground state.", "The ground state's moments on plutonium are the spins alone, without the orbital moments that spin–orbit coupling brings. The real moments on plutonium, and their order, may be quite different, or they may vanish.", "The ground state's band edges weren't searched for again with spin–orbit coupling, so its gap with that may be too wide."]}, "run_times": {"this_property": ["HSE06 single point with band energies, 6 runs (24 atoms, 12 k-points, spin-polarised): from 11 min to 25 min (both of those: bands at 5 k-points) on 32 vCPUs (Intel Xeon), summing to 2.0 h.", "PBEsol+U single point, 3 runs (24 atoms, 6 k-points, spin-polarised): 36 s to 7.3 min each on 4 vCPUs (Intel Xeon), summing to 9.6 min.", "PBEsol+U search for the lowest filling of the orbitals (24 atoms, 6 k-points, spin-polarised, light settings): 15 min on 4 vCPUs (Intel Xeon).", "Together these used 66 vCPU-hours."]}}